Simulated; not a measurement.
{"formula": "Cu2MgSn3S8", "space_group": "R-3m", "property": "spin–orbit splittings at the band edges", "method": {"name": "r²SCAN with spin–orbit coupling", "program": "dft", "known_error": "In our tests on 11 semiconductors with no atom heavier than tellurium, r²SCAN's split-off energies were typically 5% under the measured ones (in Carrier and Wei, arXiv:cond-mat/0403409), while its gaps are usually too narrow, and its spin splittings have had only one test against measurement (Sakano et al., arXiv:1205.3005)."}, "notes": ["The bands, and so the gap, were made self-consistent with spin–orbit coupling, with no atom moved.", "The crystal has an inversion, which with time reversal keeps every level twofold, so no band's spins are split.", "Coordinates of k are in the reciprocal axes of the conventional cell.", "The remaining notes are on the crystal's structure and ground state.", "r²SCAN puts Cu's and Ag's filled d levels too high, so such a compound's gap is typically 0.6 to 1.1 eV too narrow, and can close."], "caution": "The crystal's structure or ground state is in some doubt; see the notes after the results.", "values": {"r²SCAN_gap_without_the_coupling_eV": 0.76, "r²SCAN_gap_with_the_coupling_eV": 0.76, "valence_top_at": "near k = (0.17, 0, 0.79)", "conduction_bottom_at": "Γ", "valence_spin_splitting_meV": 0, "valence_spin_splitting_coefficient_α_eV_Å": 0, "conduction_spin_splitting_meV": 0, "conduction_spin_splitting_coefficient_α_eV_Å": 0}, "measured": ["Measured on Cu2MgSn3S8 (cubic, Fd-3m): band gap 1.65 eV (powder)."], "structure": {"cell": {"a": 7.408, "c": 17.951}, "sites": [["Cu", "6c", 0, 0, 0.388], ["Mg", "3a", 0, 0, 0], ["Sn", "9d", 0.5, 0, 0.5], ["S", "6c", 0, 0, 0.2509], ["S", "18h", 0.1606, 0.8394, 0.0849]], "relaxed_in": "r²SCAN", "starting_structure": "a guess, made by putting other elements into another crystal's structure, and relaxing or resizing it with learned potentials"}, "ground_state": {"method": "r²SCAN", "program": "dft", "energy_above_hull_meV_per_atom": 0, "magnetic_order": "none"}, "notes_on_the_results": {"notes": ["Without the coupling, the conduction edge at Γ has three levels within 122 meV. With it, the second pair of levels there lies 111 meV higher than the first, and the third 132 meV higher. The closest fit to one threefold level has a split-off energy of 33 meV. That doesn't count as a value, since unrelated levels can fit so small an energy by chance.", "Without the coupling, the valence edge isn't a threefold level that lies clear of the other bands, so it gets no split-off energy.", "The remaining notes are on the crystal's structure and ground state.", "The crystal's relaxation moved far from the starting structure."]}, "run_times": {"this_property": ["r²SCAN+SOC single point with band energies (14 atoms, 4×4×4 k-mesh, with a search for the band edges over many further k-points): 14 s on 16 vCPUs (AMD EPYC)."]}}